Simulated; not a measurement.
{"series": "insertion in a surface bond, as the reaction changes (crystal: Si; face: (001)-2×1; cover of the other sites: H; at a surface Ge atom next to Si)", "what_changes": "the reaction", "about": "These values are gathered from the members' own records, and the series may have further members that aren't given here. A pair of members is compared in the methods that have both. The methods disagree on it if two put it in opposite orders, each by more than any stated margin, and it's otherwise too close to tell if one is within that margin. Signs are counted likewise. A percentage is null where the mean size is within the margin. Agreement between methods doesn't show that they're right.", "quantities": [{"quantity": "the barrier from the lowest earlier minimum on the surface to the saddle, in eV", "methods_and_checks": ["Plane-wave PAW DFT on slabs in VASP 6.6.1, with no zero-point terms. A learned potential proposed the structures, r²SCAN+rVV10 converged them, and any other method is a single point on those. This sort of step hasn't been checked against measurements. Where 17 of our saddles' energies from the gas were set against experiments, mostly for small molecules on silicon and metals, r²SCAN+rVV10 was off by 0.38 eV on average (70% of their mean size), and too low in 16. On the same structures the error was 0.30 eV (55%) in rev-vdW-DF2, 0.28 eV (51%) in RPBE. These checks, and any counts of repeated searches, are from calculations in our DFT code, another code. On our DFT code's structures for 81 cases, VASP's barriers and energies differed from that code's by a mean 0.016 eV in r²SCAN+rVV10 (1.4% of their mean size), by 0.009 eV or less in HSE06-D3(BJ) and RPBE (under 1%), and by 0.031 eV in rev-vdW-DF2 (3%). In the 38 quickest of 64 cases that were repeated whole, r²SCAN+rVV10's values differed by a median 0.013 eV (1%). But three of those searches ended with another path or site, and had values up to fourfold, or 1.5 eV, apart. RPBE has no dispersion term, so can put a state that dispersion binds, as it does a large adsorbed molecule, far too high. The methods' agreement is therefore also counted without it. A value “on a cluster” is a hybrid's on the slab, corrected to the named method on a cluster that is cut from it, and so isn't independent of that hybrid's."], "members": [{"member": "GaCH₃(g) + H* → GaH(CH₃)*", "r²SCAN+rVV10": 0.77, "HSE06-D3(BJ)": 1.02, "rev-vdW-DF2": 0.76, "RPBE": 0.73, "ωB97M-V on a cluster": 1.2}, {"member": "GeCl₂(g) + H* → GeHCl₂*", "r²SCAN+rVV10": 1.18, "CCSD(T) on a cluster": 1.25, "HSE06-D3(BJ)": 1.21, "rev-vdW-DF2": 1.19, "RPBE": 1.06, "ωB97M-V on a cluster": 1.32}, {"member": "SnCl₂(g) + H* → SnHCl₂*", "r²SCAN+rVV10": 1.44, "CCSD(T) on a cluster": 1.55, "HSE06-D3(BJ)": 1.47, "rev-vdW-DF2": 1.41, "RPBE": 1.31, "ωB97M-V on a cluster": 1.57}], "agreement": {"margin": 0.03, "all methods but RPBE and ωB97M-V on a cluster and CCSD(T) on a cluster": {"on_each_member's_sign": {"agree": 3, "disagree": 0}, "on_each_pair's_order": {"agree": 3, "disagree": 0}}, "all methods": {"on_each_member's_sign": {"agree": 3, "disagree": 0}, "on_each_pair's_order": {"agree": 3, "disagree": 0}}, "HSE06-D3(BJ) against r²SCAN+rVV10": {"on_each_member's_sign": {"agree": 3, "disagree": 0}, "on_each_pair's_order": {"agree": 3, "disagree": 0}, "mean_difference": 0.103, "mean_absolute_difference_as_percent_of_the_mean_size": 9.1, "mean_absolute_difference_in_changes_between_members_as_percent_of_their_mean_size": 32.8}, "rev-vdW-DF2 against r²SCAN+rVV10": {"on_each_member's_sign": {"agree": 3, "disagree": 0}, "on_each_pair's_order": {"agree": 3, "disagree": 0}, "mean_difference": -0.01, "mean_absolute_difference_as_percent_of_the_mean_size": 1.5, "mean_absolute_difference_in_changes_between_members_as_percent_of_their_mean_size": 6.0}, "RPBE against r²SCAN+rVV10": {"on_each_member's_sign": {"agree": 3, "disagree": 0}, "on_each_pair's_order": {"agree": 3, "disagree": 0}, "mean_difference": -0.0967, "mean_absolute_difference_as_percent_of_the_mean_size": 8.6, "mean_absolute_difference_in_changes_between_members_as_percent_of_their_mean_size": 13.4}, "ωB97M-V on a cluster against r²SCAN+rVV10": {"on_each_member's_sign": {"agree": 3, "disagree": 0}, "on_each_pair's_order": {"agree": 3, "disagree": 0}, "mean_difference": 0.233, "mean_absolute_difference_as_percent_of_the_mean_size": 20.6, "mean_absolute_difference_in_changes_between_members_as_percent_of_their_mean_size": 44.8}, "CCSD(T) on a cluster against r²SCAN+rVV10": {"on_each_member's_sign": {"agree": 2, "disagree": 0}, "on_each_pair's_order": {"agree": 1, "disagree": 0}, "mean_difference": 0.09, "mean_absolute_difference_as_percent_of_the_mean_size": 6.9, "mean_absolute_difference_in_changes_between_members_as_percent_of_their_mean_size": 15.4}}}, {"quantity": "the largest rise on the whole way from the reactants to the products, any desorption included, in eV", "methods_and_checks": ["Plane-wave PAW DFT on slabs in VASP 6.6.1, with no zero-point terms. A learned potential proposed the structures, r²SCAN+rVV10 converged them, and any other method is a single point on those. This sort of step hasn't been checked against measurements. Where 17 of our saddles' energies from the gas were set against experiments, mostly for small molecules on silicon and metals, r²SCAN+rVV10 was off by 0.38 eV on average (70% of their mean size), and too low in 16. On the same structures the error was 0.30 eV (55%) in rev-vdW-DF2, 0.28 eV (51%) in RPBE. These checks, and any counts of repeated searches, are from calculations in our DFT code, another code. On our DFT code's structures for 81 cases, VASP's barriers and energies differed from that code's by a mean 0.016 eV in r²SCAN+rVV10 (1.4% of their mean size), by 0.009 eV or less in HSE06-D3(BJ) and RPBE (under 1%), and by 0.031 eV in rev-vdW-DF2 (3%). In the 38 quickest of 64 cases that were repeated whole, r²SCAN+rVV10's values differed by a median 0.013 eV (1%). But three of those searches ended with another path or site, and had values up to fourfold, or 1.5 eV, apart. RPBE has no dispersion term, so can put a state that dispersion binds, as it does a large adsorbed molecule, far too high. The methods' agreement is therefore also counted without it. A value “on a cluster” is a hybrid's on the slab, corrected to the named method on a cluster that is cut from it, and so isn't independent of that hybrid's."], "members": [{"member": "GaCH₃(g) + H* → GaH(CH₃)*", "r²SCAN+rVV10": 0.77, "HSE06-D3(BJ)": 1.02, "rev-vdW-DF2": 0.76, "RPBE": 0.73, "ωB97M-V on a cluster": 1.2}, {"member": "GeCl₂(g) + H* → GeHCl₂*", "r²SCAN+rVV10": 1.18, "CCSD(T) on a cluster": 1.25, "HSE06-D3(BJ)": 1.21, "rev-vdW-DF2": 1.19, "RPBE": 1.32, "ωB97M-V on a cluster": 1.32}, {"member": "SnCl₂(g) + H* → SnHCl₂*", "r²SCAN+rVV10": 1.44, "CCSD(T) on a cluster": 1.55, "HSE06-D3(BJ)": 1.47, "rev-vdW-DF2": 1.41, "RPBE": 1.58, "ωB97M-V on a cluster": 1.57}], "agreement": {"margin": 0.03, "all methods but RPBE and ωB97M-V on a cluster and CCSD(T) on a cluster": {"on_each_member's_sign": {"agree": 3, "disagree": 0}, "on_each_pair's_order": {"agree": 3, "disagree": 0}}, "all methods": {"on_each_member's_sign": {"agree": 3, "disagree": 0}, "on_each_pair's_order": {"agree": 3, "disagree": 0}}, "HSE06-D3(BJ) against r²SCAN+rVV10": {"on_each_member's_sign": {"agree": 3, "disagree": 0}, "on_each_pair's_order": {"agree": 3, "disagree": 0}, "mean_difference": 0.103, "mean_absolute_difference_as_percent_of_the_mean_size": 9.1, "mean_absolute_difference_in_changes_between_members_as_percent_of_their_mean_size": 32.8}, "rev-vdW-DF2 against r²SCAN+rVV10": {"on_each_member's_sign": {"agree": 3, "disagree": 0}, "on_each_pair's_order": {"agree": 3, "disagree": 0}, "mean_difference": -0.01, "mean_absolute_difference_as_percent_of_the_mean_size": 1.5, "mean_absolute_difference_in_changes_between_members_as_percent_of_their_mean_size": 6.0}, "RPBE against r²SCAN+rVV10": {"on_each_member's_sign": {"agree": 3, "disagree": 0}, "on_each_pair's_order": {"agree": 3, "disagree": 0}, "mean_difference": 0.08, "mean_absolute_difference_as_percent_of_the_mean_size": 9.4, "mean_absolute_difference_in_changes_between_members_as_percent_of_their_mean_size": 26.9}, "ωB97M-V on a cluster against r²SCAN+rVV10": {"on_each_member's_sign": {"agree": 3, "disagree": 0}, "on_each_pair's_order": {"agree": 3, "disagree": 0}, "mean_difference": 0.233, "mean_absolute_difference_as_percent_of_the_mean_size": 20.6, "mean_absolute_difference_in_changes_between_members_as_percent_of_their_mean_size": 44.8}, "CCSD(T) on a cluster against r²SCAN+rVV10": {"on_each_member's_sign": {"agree": 2, "disagree": 0}, "on_each_pair's_order": {"agree": 1, "disagree": 0}, "mean_difference": 0.09, "mean_absolute_difference_as_percent_of_the_mean_size": 6.9, "mean_absolute_difference_in_changes_between_members_as_percent_of_their_mean_size": 15.4}}}, {"quantity": "the saddle's energy from the gas, in eV", "methods_and_checks": ["Plane-wave PAW DFT on slabs in VASP 6.6.1, with no zero-point terms. A learned potential proposed the structures, r²SCAN+rVV10 converged them, and any other method is a single point on those. This sort of step hasn't been checked against measurements. Where 17 of our saddles' energies from the gas were set against experiments, mostly for small molecules on silicon and metals, r²SCAN+rVV10 was off by 0.38 eV on average (70% of their mean size), and too low in 16. On the same structures the error was 0.30 eV (55%) in rev-vdW-DF2, 0.28 eV (51%) in RPBE. These checks, and any counts of repeated searches, are from calculations in our DFT code, another code. On our DFT code's structures for 81 cases, VASP's barriers and energies differed from that code's by a mean 0.016 eV in r²SCAN+rVV10 (1.4% of their mean size), by 0.009 eV or less in HSE06-D3(BJ) and RPBE (under 1%), and by 0.031 eV in rev-vdW-DF2 (3%). In the 38 quickest of 64 cases that were repeated whole, r²SCAN+rVV10's values differed by a median 0.013 eV (1%). But three of those searches ended with another path or site, and had values up to fourfold, or 1.5 eV, apart. RPBE has no dispersion term, so can put a state that dispersion binds, as it does a large adsorbed molecule, far too high. The methods' agreement is therefore also counted without it. A value “on a cluster” is a hybrid's on the slab, corrected to the named method on a cluster that is cut from it, and so isn't independent of that hybrid's."], "members": [{"member": "GaCH₃(g) + H* → GaH(CH₃)*", "r²SCAN+rVV10": 0.09, "HSE06-D3(BJ)": 0.21, "rev-vdW-DF2": 0.16, "RPBE": 0.7, "ωB97M-V on a cluster": 0.72}, {"member": "GeCl₂(g) + H* → GeHCl₂*", "r²SCAN+rVV10": 0.52, "CCSD(T) on a cluster": 0.64, "HSE06-D3(BJ)": 0.44, "rev-vdW-DF2": 0.57, "RPBE": 1.32, "ωB97M-V on a cluster": 0.71}, {"member": "SnCl₂(g) + H* → SnHCl₂*", "r²SCAN+rVV10": 0.76, "CCSD(T) on a cluster": 0.85, "HSE06-D3(BJ)": 0.64, "rev-vdW-DF2": 0.77, "RPBE": 1.58, "ωB97M-V on a cluster": 0.86}], "agreement": {"margin": 0.03, "all methods but RPBE and ωB97M-V on a cluster and CCSD(T) on a cluster": {"on_each_member's_sign": {"agree": 3, "disagree": 0}, "on_each_pair's_order": {"agree": 3, "disagree": 0}}, "all methods": {"on_each_member's_sign": {"agree": 3, "disagree": 0}, "on_each_pair's_order": {"agree": 2, "disagree": 0, "too_close_to_tell": 1}}, "HSE06-D3(BJ) against r²SCAN+rVV10": {"on_each_member's_sign": {"agree": 3, "disagree": 0}, "on_each_pair's_order": {"agree": 3, "disagree": 0}, "mean_difference": -0.0267, "mean_absolute_difference_as_percent_of_the_mean_size": 23.4, "mean_absolute_difference_in_changes_between_members_as_percent_of_their_mean_size": 35.8}, "rev-vdW-DF2 against r²SCAN+rVV10": {"on_each_member's_sign": {"agree": 3, "disagree": 0}, "on_each_pair's_order": {"agree": 3, "disagree": 0}, "mean_difference": 0.0433, "mean_absolute_difference_as_percent_of_the_mean_size": 9.5, "mean_absolute_difference_in_changes_between_members_as_percent_of_their_mean_size": 9.0}, "RPBE against r²SCAN+rVV10": {"on_each_member's_sign": {"agree": 3, "disagree": 0}, "on_each_pair's_order": {"agree": 3, "disagree": 0}, "mean_difference": 0.743, "mean_absolute_difference_as_percent_of_the_mean_size": 162.8, "mean_absolute_difference_in_changes_between_members_as_percent_of_their_mean_size": 31.3}, "ωB97M-V on a cluster against r²SCAN+rVV10": {"on_each_member's_sign": {"agree": 3, "disagree": 0}, "on_each_pair's_order": {"agree": 2, "disagree": 0, "too_close_to_tell": 1}, "mean_difference": 0.307, "mean_absolute_difference_as_percent_of_the_mean_size": 67.2, "mean_absolute_difference_in_changes_between_members_as_percent_of_their_mean_size": 79.1}, "CCSD(T) on a cluster against r²SCAN+rVV10": {"on_each_member's_sign": {"agree": 2, "disagree": 0}, "on_each_pair's_order": {"agree": 1, "disagree": 0}, "mean_difference": 0.105, "mean_absolute_difference_as_percent_of_the_mean_size": 16.4, "mean_absolute_difference_in_changes_between_members_as_percent_of_their_mean_size": 12.5}}}, {"quantity": "the adsorption energy, in eV", "methods_and_checks": ["Plane-wave PAW DFT on slabs in VASP 6.6.1, with no zero-point terms. A learned potential proposed the structures, r²SCAN+rVV10 converged them, and any other method is a single point on those. This sort of step hasn't been checked against measurements. Where 17 of our saddles' energies from the gas were set against experiments, mostly for small molecules on silicon and metals, r²SCAN+rVV10 was off by 0.38 eV on average (70% of their mean size), and too low in 16. On the same structures the error was 0.30 eV (55%) in rev-vdW-DF2, 0.28 eV (51%) in RPBE. These checks, and any counts of repeated searches, are from calculations in our DFT code, another code. On our DFT code's structures for 81 cases, VASP's barriers and energies differed from that code's by a mean 0.016 eV in r²SCAN+rVV10 (1.4% of their mean size), by 0.009 eV or less in HSE06-D3(BJ) and RPBE (under 1%), and by 0.031 eV in rev-vdW-DF2 (3%). In the 38 quickest of 64 cases that were repeated whole, r²SCAN+rVV10's values differed by a median 0.013 eV (1%). But three of those searches ended with another path or site, and had values up to fourfold, or 1.5 eV, apart. RPBE has no dispersion term, so can put a state that dispersion binds, as it does a large adsorbed molecule, far too high. The methods' agreement is therefore also counted without it. A value “on a cluster” is a hybrid's on the slab, corrected to the named method on a cluster that is cut from it, and so isn't independent of that hybrid's."], "members": [{"member": "GaCH₃(g) + H* → GaH(CH₃)*", "r²SCAN+rVV10": -0.68, "HSE06-D3(BJ)": -0.8, "rev-vdW-DF2": -0.6, "RPBE": -0.03, "ωB97M-V on a cluster": -0.49}, {"member": "GeCl₂(g) + H* → GeHCl₂*", "r²SCAN+rVV10": -0.67, "CCSD(T) on a cluster": -0.61, "HSE06-D3(BJ)": -0.78, "rev-vdW-DF2": -0.62, "RPBE": 0.26, "ωB97M-V on a cluster": -0.62}, {"member": "SnCl₂(g) + H* → SnHCl₂*", "r²SCAN+rVV10": -0.68, "CCSD(T) on a cluster": -0.7, "HSE06-D3(BJ)": -0.83, "rev-vdW-DF2": -0.64, "RPBE": 0.27, "ωB97M-V on a cluster": -0.71}], "agreement": {"margin": 0.03, "all methods but RPBE and ωB97M-V on a cluster and CCSD(T) on a cluster": {"on_each_member's_sign": {"agree": 3, "disagree": 0}, "on_each_pair's_order": {"agree": 0, "disagree": 0, "too_close_to_tell": 3}}, "all methods": {"on_each_member's_sign": {"agree": 0, "disagree": 2, "too_close_to_tell": 1}, "on_each_pair's_order": {"agree": 0, "disagree": 2, "too_close_to_tell": 1}}, "HSE06-D3(BJ) against r²SCAN+rVV10": {"on_each_member's_sign": {"agree": 3, "disagree": 0}, "on_each_pair's_order": {"agree": 0, "disagree": 0, "too_close_to_tell": 3}, "mean_difference": -0.127, "mean_absolute_difference_as_percent_of_the_mean_size": 18.7, "mean_absolute_difference_in_changes_between_members_as_percent_of_their_mean_size": null}, "rev-vdW-DF2 against r²SCAN+rVV10": {"on_each_member's_sign": {"agree": 3, "disagree": 0}, "on_each_pair's_order": {"agree": 0, "disagree": 0, "too_close_to_tell": 3}, "mean_difference": 0.0567, "mean_absolute_difference_as_percent_of_the_mean_size": 8.4, "mean_absolute_difference_in_changes_between_members_as_percent_of_their_mean_size": null}, "RPBE against r²SCAN+rVV10": {"on_each_member's_sign": {"agree": 0, "disagree": 2, "too_close_to_tell": 1}, "on_each_pair's_order": {"agree": 0, "disagree": 0, "too_close_to_tell": 3}, "mean_difference": 0.843, "mean_absolute_difference_as_percent_of_the_mean_size": 124.6, "mean_absolute_difference_in_changes_between_members_as_percent_of_their_mean_size": null}, "ωB97M-V on a cluster against r²SCAN+rVV10": {"on_each_member's_sign": {"agree": 3, "disagree": 0}, "on_each_pair's_order": {"agree": 0, "disagree": 0, "too_close_to_tell": 3}, "mean_difference": 0.07, "mean_absolute_difference_as_percent_of_the_mean_size": 13.3, "mean_absolute_difference_in_changes_between_members_as_percent_of_their_mean_size": null}, "CCSD(T) on a cluster against r²SCAN+rVV10": {"on_each_member's_sign": {"agree": 2, "disagree": 0}, "on_each_pair's_order": {"agree": 0, "disagree": 0, "too_close_to_tell": 1}, "mean_difference": 0.02, "mean_absolute_difference_as_percent_of_the_mean_size": 5.9, "mean_absolute_difference_in_changes_between_members_as_percent_of_their_mean_size": null}}}, {"quantity": "the reaction energy, in eV", "methods_and_checks": ["Plane-wave PAW DFT on slabs in VASP 6.6.1, with no zero-point terms. A learned potential proposed the structures, r²SCAN+rVV10 converged them, and any other method is a single point on those. This sort of step hasn't been checked against measurements. Where 17 of our saddles' energies from the gas were set against experiments, mostly for small molecules on silicon and metals, r²SCAN+rVV10 was off by 0.38 eV on average (70% of their mean size), and too low in 16. On the same structures the error was 0.30 eV (55%) in rev-vdW-DF2, 0.28 eV (51%) in RPBE. These checks, and any counts of repeated searches, are from calculations in our DFT code, another code. On our DFT code's structures for 81 cases, VASP's barriers and energies differed from that code's by a mean 0.016 eV in r²SCAN+rVV10 (1.4% of their mean size), by 0.009 eV or less in HSE06-D3(BJ) and RPBE (under 1%), and by 0.031 eV in rev-vdW-DF2 (3%). In the 38 quickest of 64 cases that were repeated whole, r²SCAN+rVV10's values differed by a median 0.013 eV (1%). But three of those searches ended with another path or site, and had values up to fourfold, or 1.5 eV, apart. RPBE has no dispersion term, so can put a state that dispersion binds, as it does a large adsorbed molecule, far too high. The methods' agreement is therefore also counted without it. A value “on a cluster” is a hybrid's on the slab, corrected to the named method on a cluster that is cut from it, and so isn't independent of that hybrid's."], "members": [{"member": "GaCH₃(g) + H* → GaH(CH₃)*", "r²SCAN+rVV10": -1.49, "HSE06-D3(BJ)": -1.46, "rev-vdW-DF2": -1.22, "RPBE": -0.77, "ωB97M-V on a cluster": -1.24}, {"member": "GeCl₂(g) + H* → GeHCl₂*", "r²SCAN+rVV10": -1.14, "CCSD(T) on a cluster": -1.19, "HSE06-D3(BJ)": -1.28, "rev-vdW-DF2": -0.88, "RPBE": -0.33, "ωB97M-V on a cluster": -1.08}, {"member": "SnCl₂(g) + H* → SnHCl₂*", "r²SCAN+rVV10": -0.7, "CCSD(T) on a cluster": -0.75, "HSE06-D3(BJ)": -0.88, "rev-vdW-DF2": -0.49, "RPBE": 0.15, "ωB97M-V on a cluster": -0.76}], "agreement": {"margin": 0.03, "all methods but RPBE and ωB97M-V on a cluster and CCSD(T) on a cluster": {"on_each_member's_sign": {"agree": 3, "disagree": 0}, "on_each_pair's_order": {"agree": 3, "disagree": 0}}, "all methods": {"on_each_member's_sign": {"agree": 2, "disagree": 1}, "on_each_pair's_order": {"agree": 3, "disagree": 0}}, "HSE06-D3(BJ) against r²SCAN+rVV10": {"on_each_member's_sign": {"agree": 3, "disagree": 0}, "on_each_pair's_order": {"agree": 3, "disagree": 0}, "mean_difference": -0.0967, "mean_absolute_difference_as_percent_of_the_mean_size": 10.5, "mean_absolute_difference_in_changes_between_members_as_percent_of_their_mean_size": 26.6}, "rev-vdW-DF2 against r²SCAN+rVV10": {"on_each_member's_sign": {"agree": 3, "disagree": 0}, "on_each_pair's_order": {"agree": 3, "disagree": 0}, "mean_difference": 0.247, "mean_absolute_difference_as_percent_of_the_mean_size": 22.2, "mean_absolute_difference_in_changes_between_members_as_percent_of_their_mean_size": 7.6}, "RPBE against r²SCAN+rVV10": {"on_each_member's_sign": {"agree": 2, "disagree": 1}, "on_each_pair's_order": {"agree": 3, "disagree": 0}, "mean_difference": 0.793, "mean_absolute_difference_as_percent_of_the_mean_size": 71.5, "mean_absolute_difference_in_changes_between_members_as_percent_of_their_mean_size": 16.5}, "ωB97M-V on a cluster against r²SCAN+rVV10": {"on_each_member's_sign": {"agree": 3, "disagree": 0}, "on_each_pair's_order": {"agree": 3, "disagree": 0}, "mean_difference": 0.0833, "mean_absolute_difference_as_percent_of_the_mean_size": 11.1, "mean_absolute_difference_in_changes_between_members_as_percent_of_their_mean_size": 39.2}, "CCSD(T) on a cluster against r²SCAN+rVV10": {"on_each_member's_sign": {"agree": 2, "disagree": 0}, "on_each_pair's_order": {"agree": 1, "disagree": 0}, "mean_difference": -0.05, "mean_absolute_difference_as_percent_of_the_mean_size": 5.4, "mean_absolute_difference_in_changes_between_members_as_percent_of_their_mean_size": 0.0}}}]}